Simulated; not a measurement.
{"formula": "KGaSnSe4", "space_group": "I222", "property": "formation and cohesive energy", "units": {"formation energy": "eV per atom", "cohesive energy": "eV per atom"}, "notes": ["These energies are for 0 K, without zero-point motion, and without spin–orbit coupling unless their method names it.", "The real crystal is tetragonal, of the TlSe type, with Ga and Sn mixed on one site and half its K sites empty. This is an ordered model of it, in I222.", "A method without structure_from relaxed the crystal itself. Its time sums all of its runs on this crystal, with any search of magnetic orders. A method with structure_from starts from that ground state, whose runs its time leaves out, and so does one with relaxed_again_from, which then relaxes the crystal by its own method. Runs on elements and free atoms, which many crystals share, are mostly left out too. Machines differ, so like runs' times can differ severalfold. K-points are counted before symmetry."], "calculated": {"the local density approximation": [{"method": "LDA", "program": "our DFT code", "notes": ["Its PAW files were made for PBE, and in tests two programs' LDA formation energies typically differed by 0.01 eV per atom, and by 0.02 in oxides."], "values": {"formation energy": -0.659}, "vCPU_hours": 0.064, "longest_run": "Our DFT code, LDA single point with band energies (7 atoms, 45 k-points, bands at 51 k-points): 11 s on 4 vCPUs (AMD EPYC)"}], "GGAs": [{"method": "AM05", "program": "VASP 6.6.1", "values": {"formation energy": -0.703}}, {"method": "BLYP", "program": "our DFT code", "values": {"formation energy": -0.729}, "vCPU_hours": 0.087, "longest_run": "Our DFT code, BLYP relaxation (7 atoms, 192 k-points, 4 steps): 20 s on 4 vCPUs (AMD EPYC)"}, {"method": "PBE", "program": "VASP 6.6.1", "values": {"formation energy": -0.714}}, {"method": "PBE", "program": "our DFT code", "values": {"formation energy": -0.716}, "vCPU_hours": 0.063, "longest_run": "Our DFT code, PBE single point with band energies (7 atoms, 45 k-points, bands at 51 k-points): 12 s on 4 vCPUs (AMD EPYC)"}, {"method": "PBEsol", "program": "our DFT code", "values": {"formation energy": -0.673}, "vCPU_hours": 0.062, "longest_run": "Our DFT code, PBEsol single point with band energies (7 atoms, 45 k-points, bands at 51 k-points): 12 s on 4 vCPUs (AMD EPYC)"}, {"method": "PBEsol", "program": "VASP 6.6.1", "values": {"formation energy": -0.67}}, {"method": "revPBE", "program": "our DFT code", "values": {"formation energy": -0.712}, "vCPU_hours": 0.087, "longest_run": "Our DFT code, revPBE relaxation (7 atoms, 45 k-points, 7 steps): 16 s on 4 vCPUs (AMD EPYC)"}, {"method": "RPBE", "program": "our DFT code", "values": {"formation energy": -0.713}, "vCPU_hours": 0.077, "longest_run": "Our DFT code, RPBE relaxation (7 atoms, 32 k-points, 6 steps): 12 s on 4 vCPUs (AMD EPYC)"}], "GGAs with dispersion forces": [{"method": "BEEF-vdW", "program": "VASP 6.6.1", "values": {"formation energy": -0.729}}, {"method": "optB86b-vdW", "program": "VASP 6.6.1", "values": {"formation energy": -0.687}}, {"method": "optB88-vdW", "program": "VASP 6.6.1", "values": {"formation energy": -0.705}}, {"method": "PBE+D3", "program": "our DFT code", "values": {"formation energy": -0.682}, "vCPU_hours": 0.068, "longest_run": "Our DFT code, PBE+D3 single point with band energies (7 atoms, 45 k-points, bands at 51 k-points): 12 s on 4 vCPUs (AMD EPYC)"}, {"method": "rev-vdW-DF2", "program": "VASP 6.6.1", "values": {"formation energy": -0.679}}, {"method": "revPBE+D3", "program": "our DFT code", "values": {"formation energy": -0.666}, "vCPU_hours": 0.072, "longest_run": "Our DFT code, revPBE+D3 relaxation (7 atoms, 45 k-points, 6 steps): 13 s on 4 vCPUs (AMD EPYC)"}, {"method": "rVV10", "program": "VASP 6.6.1", "values": {"formation energy": -0.66}}, {"method": "vdW-DF-cx", "program": "VASP 6.6.1", "values": {"formation energy": -0.67}}, {"method": "vdW-DF2", "program": "VASP 6.6.1", "values": {"formation energy": -0.69}}, {"method": "vdW-DF3-opt2", "program": "VASP 6.6.1", "values": {"formation energy": -0.67}}], "meta-GGAs": [{"method": "LAK", "program": "VASP 6.6.1", "values": {"formation energy": -0.82}}, {"method": "MS2", "program": "VASP 6.6.1", "values": {"formation energy": -0.746}}, {"method": "r²SCAN", "program": "our DFT code", "values": {"formation energy": -0.841, "cohesive energy": 3.28}, "vCPU_hours": 0.08, "longest_run": "Our DFT code, r²SCAN relaxation (7 atoms, 45 k-points, 5 steps): 14 s on 4 vCPUs (AMD EPYC)"}, {"method": "r²SCAN", "program": "VASP 6.6.1", "values": {"formation energy": -0.839, "cohesive energy": 3.27}}, {"method": "r²SCAN", "program": "ABINIT 10.8.3", "values": {"formation energy": -0.841}}, {"method": "r²SCAN+D3", "program": "our DFT code", "values": {"formation energy": -0.836}, "vCPU_hours": 0.078, "longest_run": "Our DFT code, r²SCAN+D3 relaxation (7 atoms, 45 k-points, 6 steps): 16 s on 4 vCPUs (AMD EPYC)"}, {"method": "r²SCAN+D4", "program": "our DFT code", "values": {"formation energy": -0.828}, "vCPU_hours": 0.074, "longest_run": "Our DFT code, r²SCAN+D4 single point (7 atoms, 45 k-points, spin-polarised): 14 s on 4 vCPUs (AMD EPYC)"}, {"method": "r²SCAN+rVV10", "program": "our DFT code", "values": {"formation energy": -0.825, "cohesive energy": 3.43}, "vCPU_hours": 0.083, "longest_run": "Our DFT code, r²SCAN+rVV10 relaxation (7 atoms, 45 k-points, 6 steps): 17 s on 4 vCPUs (AMD EPYC)"}, {"method": "SCAN", "program": "VASP 6.6.1", "values": {"formation energy": -0.779}}, {"method": "r²SCAN+rVV10, corrected for spin–orbit coupling", "program": "our DFT code", "structure_from": "r²SCAN+rVV10", "spin_orbit_shift_from": {"formation energy": "r²SCAN+rVV10+SOC in our DFT code"}, "values": {"formation energy": -0.823}, "vCPU_hours": 0.013, "longest_run": "Our DFT code, r²SCAN+rVV10+SOC single point with band energies (7 atoms, 3×3×3 k-mesh, bands at 10 k-points): 12 s on 4 vCPUs (AMD EPYC)"}, {"method": "r²SCAN, corrected for spin–orbit coupling", "program": "our DFT code", "structure_from": "r²SCAN", "spin_orbit_shift_from": {"formation energy": "r²SCAN+SOC in our DFT code"}, "values": {"formation energy": -0.84}, "vCPU_hours": 0.013, "longest_run": "Our DFT code, r²SCAN+SOC single point with band energies (7 atoms, 3×3×3 k-mesh, bands at 9 k-points): 12 s on 4 vCPUs (AMD EPYC)"}], "hybrid functionals": [{"method": "B3LYP", "program": "our DFT code", "values": {"formation energy": -0.83}, "vCPU_hours": 0.49, "longest_run": "Our DFT code, B3LYP relaxation (7 atoms, 3×3×3 k-mesh, 5 steps): 55 s on 16 vCPUs (Intel Xeon)"}, {"method": "HSE06", "program": "our DFT code", "values": {"formation energy": -0.818}, "vCPU_hours": 0.39, "longest_run": "Our DFT code, HSE06 relaxation (7 atoms, 3×3×3 k-mesh, 5 steps): 29 s on 16 vCPUs (Intel Xeon)"}, {"method": "HSE06", "program": "VASP 6.6.1", "values": {"formation energy": -0.817}}, {"method": "HSE06+D3", "program": "our DFT code", "values": {"formation energy": -0.809}, "vCPU_hours": 0.4, "longest_run": "Our DFT code, HSE06+D3 relaxation (7 atoms, 3×3×3 k-mesh, 5 steps): 51 s on 16 vCPUs (AMD EPYC)"}, {"method": "HSEsol", "program": "our DFT code", "values": {"formation energy": -0.804}, "vCPU_hours": 1.1, "longest_run": "Our DFT code, HSEsol relaxation (7 atoms, 3×3×3 k-mesh, 5 steps): 2.2 min on 16 vCPUs (AMD EPYC)"}, {"method": "PBE0", "program": "our DFT code", "values": {"formation energy": -0.828}, "vCPU_hours": 0.48, "longest_run": "Our DFT code, PBE0 relaxation (7 atoms, 3×3×3 k-mesh, 5 steps): 58 s on 16 vCPUs (Intel Xeon)"}, {"method": "r²SCAN0", "program": "our DFT code", "values": {"formation energy": -0.902}, "vCPU_hours": 0.34, "longest_run": "Our DFT code, r²SCAN0 single point with band energies (7 atoms, 45 k-points, bands at 5 k-points): 29 s on 16 vCPUs (AMD EPYC)"}, {"method": "r²SCANh", "program": "our DFT code", "values": {"formation energy": -0.868}, "vCPU_hours": 0.39, "longest_run": "Our DFT code, r²SCANh single point with band energies (7 atoms, 45 k-points, bands at 5 k-points): 35 s on 16 vCPUs (Intel Xeon)"}, {"method": "HSE06, corrected for spin–orbit coupling", "program": "our DFT code", "structure_from": "HSE06", "spin_orbit_shift_from": {"formation energy": "r²SCAN+SOC in our DFT code"}, "values": {"formation energy": -0.816}, "vCPU_hours": 0.49, "longest_run": "Our DFT code, HSE06+SOC single point with band energies (7 atoms, 3×3×3 k-mesh, bands at 1 k-point): 1.8 min on 16 vCPUs (AMD EPYC)"}]}, "without_a_value": [{"methods": ["revTPSS in VASP"], "why": "Our set-up doesn't run it."}, {"methods": ["r²SCAN-L in VASP"], "why": "Our set-up doesn't run it."}, {"methods": ["OFR2 in VASP"], "why": "Our set-up doesn't run it."}], "notes_on_the_results": {"notes": ["The starting structure is a guess, made by ordering the partly filled sites of an entry of the Crystallography Open Database, with 7 atoms in the primitive cell."]}}